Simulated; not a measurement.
{"formula": "MgPd5Zn6", "space_group": "Immm", "property": "Bader charges", "method": {"name": "r²SCAN, with Bader's analysis of the density", "program": "our DFT code", "known_error": "In our tests on over 100 crystals, our DFT code's and VASP's mean charges of an element differed by 0.01 e in the median, and by about 0.3 e at most, in perchlorates, where our DFT code's match a calculation with all the electrons."}, "notes": ["Sites are numbered by element in the order of the structure's list, and are given only where an element's atoms differ by 0.05 e or more.", "A Bader charge is not an oxidation state: in a salt it's usually smaller, and in an alloy it also counts how the atoms share the space.", "Our own script averages the atoms' charges, and gives any maximum of the density on a bond between two like atoms of a non-metal or metalloid to those atoms.", "Electrons between the atoms, as in an electride, count as an atom's unless the density has a maximum there."], "caution": "The crystal's structure or ground state is in some doubt; see the notes after the results.", "values": {"mean_charges_e": {"Mg": 1.59, "Pd": -0.65, "Zn": 0.28}, "charges_of_unlike_sites_e": {"Pd1": -0.6, "Pd2": -0.49, "Pd3": -0.84, "Zn1": 0.2, "Zn2": 0.32}, "mean_basin_volumes_Å3": {"Mg": 5.5, "Pd": 18.0, "Zn": 12.7}}, "structure": {"cell": {"a": 4.076, "b": 6.976, "c": 12.099}, "sites": [["Mg", "2a", 0, 0, 0], ["Pd", "2d", 0.5, 0, 0.5], ["Pd", "4i", 0, 0, 0.326], ["Pd", "4j", 0.5, 0, 0.1507], ["Zn", "4h", 0, 0.2261, 0.5], ["Zn", "8l", 0, 0.264, 0.1734]], "relaxed_in": "r²SCAN", "starting_structure": "a calculated one from the Alexandria database"}, "ground_state": {"method": "r²SCAN", "program": "our DFT code", "energy_above_hull_meV_per_atom": 32, "magnetic_order": "none"}, "notes_on_the_results": {"notes": ["The remaining notes are on the crystal's structure and ground state.", "The crystal's relaxation moved far from the starting structure."]}, "run_times": {"this_property": ["Our DFT code, r²SCAN single point with Bader charges (12 atoms, 480 k-points): 28 s on 4 vCPUs (AMD EPYC)."]}}